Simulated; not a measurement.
{"formula": "BaIn2Ga", "space_group": "Amm2", "property": "relaxed structure and formation energy", "method": {"name": "r²SCAN", "program": "dft", "known_error": "On alloys and other crystals with few anions or none in our tests, it missed measured formation enthalpies by 0.05 eV per atom and volumes by 1.5% on average. Its competing phases and elements may have used any of our builds. Put on one zero, their energies agreed within 0.13 meV per atom in nine of ten, but about one magnetic run in fifty ended in another state."}, "notes": ["A learned potential took the relaxation's first steps, and DFT finished it. No distortion of lower symmetry was looked for, except any that an order of spins or orbitals brings, so the crystal may be unstable against one.", "The hull is built from a list of measured and predicted phases of these elements, in the same method. Most of those were relaxed by a learned potential and then loosely by DFT, which in a few left the potential's cell as it was.", "The states at the Fermi level are averaged over about 0.1 eV.", "A label such as Ba1 counts that element's sites, in the structure's order.", "The formation energy is relative to bcc Ba, tetragonal In and α-Ga.", "Our list of phases has no other structure of this formula, so none was compared."], "caution": "Some of these results are doubtful; see the notes after them.", "values": {"formation_energy_eV_per_atom": -0.438, "energy_above_hull_meV_per_atom": 127, "cohesive_energy_eV_per_atom": 2.86, "band_gap_eV": 0.0, "states_at_fermi_level_per_eV_per_atom": 0.42, "unenhanced_sommerfeld_coefficient_mJ_per_K2_per_mol_of_atoms": 0.99, "density_g_per_cm3": 6.33, "volume_Å3_per_atom": 28.65, "magnetic_order": "none", "dimensions_of_bonding": 3, "is_polar": true, "nearest_neighbours_Å": {"Ga–Ga": 2.77, "In–Ga": 2.88, "In–In": 3.0, "Ba–In": 3.4, "Ba–Ga": 3.48}, "neighbours": {"Ba1": "9 In at 3.40 to 3.95 Å and 6 Ga (2 at 3.69 and 4 at 3.88 Å)", "Ba2": "4 Ga at 3.48 Å and 11 In at 3.50 to 3.93 Å", "In1": "4 Ga at 3.05 Å, 2 In at 3.22 Å and 5 Ba (1 at 3.53, 2 at 3.55 and 2 at 3.93 Å)", "In2": "4 In at 3.15 Å, 2 Ga at 3.20 Å and 5 Ba (2 at 3.50, 1 at 3.60 and 2 at 3.95 Å)", "In3": "1 Ga at 2.88 Å, 4 In (1 at 3.00, 2 at 3.15 and 1 at 3.22 Å) and 5 Ba (2 at 3.40, 1 at 3.80 and 2 at 3.88 Å)", "Ga": "1 Ga at 2.77 Å, 4 In (1 at 2.88, 2 at 3.05 and 1 at 3.20 Å) and 5 Ba (2 at 3.48, 1 at 3.69 and 2 at 3.88 Å)"}, "lowest_mixture_of_other_formulas": [{"formula": "BaIn2", "space_group": "Imma", "share_of_atoms": 0.375, "formation_energy_eV_per_atom": -0.655, "structure_is_from": "the Materials Project"}, {"formula": "BaGa4", "space_group": "I4/mmm", "share_of_atoms": 0.312, "formation_energy_eV_per_atom": -0.509, "structure_is_from": "the Materials Project"}, {"formula": "BaIn4", "space_group": "I4/mmm", "share_of_atoms": 0.312, "formation_energy_eV_per_atom": -0.513, "structure_is_from": "the Materials Project"}], "energy_above_that_mixture_meV_per_atom": 127}, "structure": {"cell": {"a": 7.49, "b": 5.096, "c": 12.009}, "sites": [["Ba", "2a", 0, 0, 0], ["Ba", "2b", 0.5, 0, 0.1949], ["In", "2a", 0, 0, 0.2939], ["In", "2b", 0.5, 0, 0.895], ["In", "4c", 0.2999, 0, 0.4861], ["Ga", "4c", 0.1848, 0, 0.7149]], "relaxed_in": "r²SCAN", "before_relaxation": {"source": "a calculated one from the Alexandria database", "space_group": "Amm2", "cell": {"a": 7.575, "b": 5.149, "c": 12.096}, "sites": [["Ba", "2a", 0, 0, 0], ["Ba", "2b", 0.5, 0, 0.1946], ["In", "2a", 0, 0, 0.2928], ["In", "2b", 0.5, 0, 0.8953], ["In", "4c", 0.2996, 0, 0.4857], ["Ga", "4c", 0.1865, 0, 0.7174]]}}, "notes_on_the_results": {"notes": ["In a separate calculation of its elastic constants at 0 K, a strain lowered the structure's energy, so it came out mechanically unstable. These values are for it undistorted.", "No moments survive from a start with parallel spins."]}, "run_times": {"relaxation_and_ground_state": ["The learned potential PET-MAD, first guess at the structure, which DFT may not use (8 atoms): 12 s on 4 vCPUs (AMD EPYC).", "r²SCAN single point, 4 runs (8 atoms): from 10 s (160 k-points, light settings) to 30 s (160 k-points, spin-polarised, light settings) on 4 vCPUs (AMD EPYC), summing to 87 s.", "r²SCAN relaxation (8 atoms, 192 k-points, 7 steps): 18 s on 16 vCPUs (AMD EPYC).", "r²SCAN single point with band energies (8 atoms, 192 k-points, bands at 172 k-points): 14 s on 16 vCPUs (AMD EPYC).", "Together these used 15 vCPU-minutes."]}}